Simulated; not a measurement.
{"formula": "C15H20N2O2", "space_group": "C2", "property": "effective masses", "method": {"name": "r²SCAN+rVV10 without spin–orbit coupling or phonons, as the bare bands' conductivity masses, averaged over each edge's carriers at 300 K", "program": "The DFT code and BoltzTraP2 26.3.1"}, "notes": ["A carrier's mass is the harmonic mean over directions.", "The distance to the next band is the least at one k-point, among the states within 0.1 eV of the edge.", "A density-of-states mass gives the effective density of states at 300 K, and can lie under the conductivity mass where a band isn't parabolic.", "Values are capped at 50 mₑ. A heavier mass is only rough, and the interpolation's noise can make it far too light.", "Coordinates of k are in the reciprocal axes of the conventional cell.", "The remaining notes are on the crystal's structure and ground state.", "In a crystal of molecules, the gap in r²SCAN+rVV10 was typically 35 to 45% narrower than by G₀W₀ in our tests."], "structure": {"cell": {"a": 14.192, "b": 11.863, "c": 8.654, "beta": 113.62}, "sites": [["C", "4c", 0.0851, 0, 0.2336], ["C", "4c", 0.0937, 0.7966, 0.3305], ["C", "4c", 0.1172, 0.2909, 0.4627], ["C", "4c", 0.1504, 0.308, 0.057], ["C", "4c", 0.146, 0.8935, 0.2859], ["C", "4c", 0.1707, 0.2785, 0.3461], ["C", "4c", 0.1668, 0.6993, 0.4271], ["C", "4c", 0.1738, 0.0469, 0.7928], ["C", "4c", 0.1943, 0.2789, 0.6475], ["C", "4c", 0.1922, 0.7329, 0.7341], ["C", "4c", 0.2308, 0.7376, 0.6076], ["C", "4c", 0.2406, 0.6773, 0.343], ["C", "4c", 0.2582, 0.3841, 0.7046], ["C", "4c", 0.2486, 0.7663, 0.8971], ["C", "4c", 0.251, 0.577, 0.2815], ["H", "4c", 0.0074, 0.9836, 0.1394], ["H", "4c", 0.0341, 0.7617, 0.215], ["H", "4c", 0.0396, 0.3338, 0.1497], ["H", "4c", 0.0497, 0.5882, 0.3149], ["H", "4c", 0.0571, 0.2262, 0.4318], ["H", "4c", 0.0826, 0.4907, 0.905], ["H", "4c", 0.0529, 0.8269, 0.4071], ["H", "4c", 0.0958, 0.5954, 1.0163], ["H", "4c", 0.0791, 0.3732, 0.4417], ["H", "4c", 0.0783, 0.6051, 0.5163], ["H", "4c", 0.0763, 0.0384, 0.3423], ["H", "4c", 0.1152, 0.7016, 0.7059], ["H", "4c", 0.1224, 0.061, 0.1822], ["H", "4c", 0.1257, 0.1175, 0.7971], ["H", "4c", 0.1233, 0.979, 0.7195], ["H", "4c", 0.1502, 0.2687, 0.7247], ["H", "4c", 0.2031, 0.5089, 0.2936], ["H", "4c", 0.2212, 0.4561, 0.7348], ["H", "4c", 0.2174, 0.7626, 0.9924], ["H", "4c", 0.2128, 0.0143, 0.9214], ["O", "4c", 0.0726, 0.5726, 0.8997], ["O", "4c", 0.0917, 0.3433, 0.9119], ["N", "4c", 0.1092, 0.5976, 0.4297], ["N", "4c", 0.1159, 0.3102, 0.1841]], "relaxed_in": "r²SCAN+rVV10", "starting_structure": "a measured one from the Crystallography Open Database"}, "values": {"electron_mass_mₑ": 8.7, "electron_masses_by_direction_mₑ": {"at 6° from c": 3.6, "along b": 30, "at 6° from the normal to the bc plane": 32}, "electron_density_of_states_mass_mₑ": 7.1, "effective_density_of_conduction_states_at_300_K_per_cm3": 4.8e+20, "conduction_bottom_at": "Γ", "distance_to_the_next_conduction_band_eV": 0.11, "hole_mass_mₑ": 25, "hole_masses_by_direction_mₑ": {"at 10° from a": 16, "along b": 22, "at 10° from the normal to the ab plane": "over 50"}, "hole_density_of_states_mass_mₑ": 12, "effective_density_of_valence_states_at_300_K_per_cm3": 1e+21, "valence_top_at": "zone-boundary point k = (1, 0, 0)", "distance_to_the_next_valence_band_eV": 0.0}, "ground_state": {"method": "r²SCAN+rVV10", "program": "dft", "energy_above_hull_meV_per_atom": 146, "magnetic_order": "none"}, "notes_on_the_results": {"notes": ["Holes, whose edge lies at the zone-boundary point k = (1, 0, 0): 16.5 mₑ at 10° from a, 22.3 along b and 65 at 10° from the normal to the ab plane, with a harmonic mean of 24.8. Their density-of-states mass, with all bands and valleys, is 11.6 mₑ. At the edge's own wavevector, the next band lies 0.08 eV lower. Among the states within 0.1 eV of the edge, that vertical distance falls to zero.", "The remaining notes are on the crystal's structure and ground state.", "Its volume ends 6% smaller than in the measured structure from which it began. The calculation leaves out thermal and zero-point expansion."], "on_the_method": {"known_error": "We have no test on crystals of molecules or on bands as narrow as its electrons' and holes', whose masses depend strongly on the functional, and whose real carriers often hop as small polarons."}}, "run_times": {"this_property": ["r²SCAN+rVV10 single point with band energies, 5 runs (78 atoms, 18 k-points): from 9 s (bands at 7 k-points) to 3.5 min (bands at 320 k-points) on 16 vCPUs, summing to 11 min.", "BoltzTraP2, band interpolation and Boltzmann transport (78 atoms, 8 bands, 187 irreducible k-points): 3 s on 4 vCPUs (AMD EPYC).", "Together these used 2.9 vCPU-hours."]}}